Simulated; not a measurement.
{"material": "AlN/In₀.₁₂₅Al₀.₄₃₇₅Ga₀.₄₃₇₅N on AlN(0001)", "family": "junctions of wurtzite nitrides and oxides", "design": {"substrate": "AlN", "face": "0001", "first": "AlN", "second": "In0.125Al0.4375Ga0.4375N"}, "junction": "AlN/In₀.₁₂₅Al₀.₄₃₇₅Ga₀.₄₃₇₅N on AlN(0001)", "substrate": "AlN", "face": "0001", "method": "VASP. Each layer is strained to the substrate's lattice and relaxed in r²SCAN+rVV10. Its band edges are HSE06's, plus the shift that spin–orbit coupling gives the valence edge in r²SCAN. A superlattice of the two, relaxed in r²SCAN, lines them up. An alloy's conduction edge is the centre of its lowest unfolded valley.", "check_against_measurements": {"summary": "Against ten measured wurtzite junctions, all with GaN or ZnO as one side, changes in the barrier for holes were worse than predicting none. That comes from ScAlN on GaN, which missed a second-hand value (Jin et al., 2020, as quoted by Lonergan et al., 2026) by 0.79 eV. Our DFT code gives the same barrier within 0.01, and the cause is unchecked. Scandium was left out of these rules after that was seen. The other nine missed by 0.07 on average, where their measured barriers average only 0.11 and none is over 0.25, so they miss the bar too. Of four barriers for electrons, two came out at about half the measured value, and one at over twice it. Larger barriers are unchecked, and the gaps weren't scored.", "properties": {"barrier for electrons": {"bar": "missed, with only four measured junctions against the six needed, which were 0.18 eV off on barriers that average 0.33", "least_change_taken_as_resolved": "0.35 eV"}, "barrier for holes": {"bar": "missed, with an error in a change of 0.25 eV, or 0.09 without one junction with scandium, where predicting no change has 0.17 and the bar is half of that", "least_change_taken_as_resolved": "0.35 eV"}}, "failed": {"barrier for holes, counting one junction with scandium, which was then left out of the family": "an error in a change of 0.25 eV, against a bar of 0.09 and 0.17 for predicting no change"}}, "limits": "The atoms are at rest and the interfaces abrupt. Each layer is taken as coherent and uniform, whether or not it could be grown so. This method's gaps are mostly too small, by up to about 0.3 eV in cubic III–V compounds, 0.5 in cubic II–VI ones and 0.9 in ZnO, so it can close a narrow gap that is really open. On this polar face the layers' polarisation gives them fields. The barriers are the steps at the interfaces, without those. An alloy's small cell can split its top valence bands without any strain, which lifts its valence edge. The small cell also mixes the valleys, so the conduction edge can lie 0.3 eV above the cell's lowest level, and is then uncertain by about 0.1. The line-up is the mean over two cuts of the alloy's cell, of which the first is shown.", "definition": "A barrier is the step in energy that a carrier meets in passing from the first layer into the second, as the mean of the superlattice's two interfaces. For electrons it is the second layer's conduction edge less the first's, and for holes the first layer's valence edge less the second's.", "barriers_eV": {"HSE06": {"electrons": -1.395, "holes": -0.646}, "HSE06 with spin–orbit coupling": {"electrons": -1.395, "holes": -0.643}}, "alignment_as_calculated": "of type I, with both carriers in the second layer", "fields_along_0001_in_the_superlattices_layers_MV_per_cm": [6.6, -4.8], "first_layer": {"material": "AlN", "cell": "four atoms", "unstrained_a_by_Vegards_law_A": 3.102, "mean_strain_in_plane_percent": 0.0, "strain_along_growth_axis_percent": 0.0, "mean_tensile_stress_in_plane_GPa": 0.0, "mean_bond_lengths_A": {"Al–N": 1.888}, "band_gap_eV": {"HSE06": 5.637, "HSE06 with spin–orbit coupling": 5.636}, "HSE06_valleys_above_conduction_edge_eV": {"Γ": [-0.0], "U": [0.67, 0.67, 0.67], "K": [0.71], "M": [1.55, 1.55, 1.55]}, "r2SCAN_splitting_of_top_two_valence_bands_eV": 0.223, "structure_before_relaxing": {"cell_A": [[3.102, 0.0, 0.0], [-1.551, 2.686, 0.0], [0.0, 0.0, 4.97]], "symbols": ["Al", "N", "Al", "N"], "positions_A": [[-0.0, 1.791, 1.242], [-0.0, 1.791, 3.106], [1.551, 0.895, 3.728], [1.551, 0.895, 0.621]]}, "structure_after_relaxing": {"cell_A": [[3.102, 0.0, 0.0], [-1.551, 2.686, 0.0], [0.0, 0.0, 4.97]], "symbols": ["Al", "N", "Al", "N"], "positions_A": [[0.0, 1.791, 1.226], [-0.0, 1.791, 3.123], [1.551, 0.895, 3.711], [1.551, 0.895, 0.638]]}}, "second_layer": {"material": "In0.125Al0.4375Ga0.4375N", "cell": "one special quasirandom structure of 32 atoms", "unstrained_a_by_Vegards_law_A": 3.192, "mean_strain_in_plane_percent": -2.82, "strain_along_growth_axis_percent": 1.75, "mean_tensile_stress_in_plane_GPa": -13.1, "mean_bond_lengths_A": {"Al–N": 1.878, "Ga–N": 1.93, "In–N": 2.073}, "band_gap_eV": {"HSE06": 3.595, "HSE06 with spin–orbit coupling": 3.598}, "HSE06_valleys_above_conduction_edge_eV": {"Γ": [0.0], "U": [1.72, 1.73, 1.73], "K": [2.1], "M": [2.75, 2.81, 2.78]}, "r2SCAN_splitting_of_top_two_valence_bands_by_strain_and_the_cells_low_symmetry_eV": 0.076, "structure_before_relaxing": {"cell_A": [[6.204, 0.0, 0.0], [-3.102, 5.373, 0.0], [0.0, 0.0, 10.488]], "symbols": ["Al", "N", "In", "N", "Ga", "N", "Al", "N", "In", "N", "Al", "N", "Ga", "N", "Ga", "N", "Al", "N", "Ga", "N", "Ga", "N", "Al", "N", "Ga", "N", "Ga", "N", "Al", "N", "Al", "N"], "positions_A": [[-0.0, 1.791, 1.311], [-0.0, 1.791, 3.278], [1.551, 0.895, 3.933], [1.551, 0.895, 0.656], [-0.0, 1.791, 6.555], [-0.0, 1.791, 8.522], [1.551, 0.895, 9.177], [1.551, 0.895, 5.9], [-1.551, 4.477, 1.311], [-1.551, 4.477, 3.278], [-0.0, 3.582, 3.933], [-0.0, 3.582, 0.656], [-1.551, 4.477, 6.555], [-1.551, 4.477, 8.522], [-0.0, 3.582, 9.177], [-0.0, 3.582, 5.9], [3.102, 1.791, 1.311], [3.102, 1.791, 3.278], [4.653, 0.895, 3.933], [4.653, 0.895, 0.656], [3.102, 1.791, 6.555], [3.102, 1.791, 8.522], [4.653, 0.895, 9.177], [4.653, 0.895, 5.9], [1.551, 4.477, 1.311], [1.551, 4.477, 3.278], [3.102, 3.582, 3.933], [3.102, 3.582, 0.656], [1.551, 4.477, 6.555], [1.551, 4.477, 8.522], [3.102, 3.582, 9.177], [3.102, 3.582, 5.9]]}, "structure_after_relaxing": {"cell_A": [[6.204, 0.0, 0.0], [-3.102, 5.373, 0.0], [0.0, 0.0, 10.491]], "symbols": ["Al", "N", "In", "N", "Ga", "N", "Al", "N", "In", "N", "Al", "N", "Ga", "N", "Ga", "N", "Al", "N", "Ga", "N", "Ga", "N", "Al", "N", "Ga", "N", "Ga", "N", "Al", "N", "Al", "N"], "positions_A": [[-0.004, 1.797, 1.25], [-0.081, 1.892, 3.145], [1.558, 0.957, 4.018], [1.543, 1.025, 0.568], [-0.026, 1.79, 6.631], [-0.018, 1.752, 8.563], [1.548, 0.909, 9.172], [1.558, 0.893, 6.102], [-1.566, 4.469, 1.343], [-1.52, 4.368, 3.429], [0.012, 3.561, 3.968], [0.091, 3.505, 0.585], [-1.542, 4.439, 6.618], [-1.583, 4.489, 8.579], [0.023, 3.584, 9.167], [0.046, 3.577, 5.885], [3.1, 1.804, 1.215], [3.191, 1.857, 3.1], [4.653, 0.917, 3.895], [4.655, 0.92, 0.607], [3.136, 1.786, 6.654], [3.118, 1.787, 8.593], [4.654, 0.883, 9.193], [4.653, 0.858, 5.878], [1.552, 4.473, 1.303], [1.517, 4.457, 3.282], [3.087, 3.56, 3.981], [3.0, 3.51, 0.52], [1.549, 4.477, 6.561], [1.583, 4.511, 8.461], [3.078, 3.583, 9.151], [3.066, 3.576, 5.941]]}}, "superlattice_before_relaxing": {"cell_A": [[6.204, 0.0, 0.0], [-3.102, 5.373, 0.0], [0.0, 0.0, 30.647]], "symbols": ["Al", "N", "Al", "N", "Al", "N", "Al", "N", "Al", "N", "Al", "N", "Al", "N", "Al", "N", "Al", "N", "Al", "N", "Al", "N", "Al", "N", "Al", "N", "Al", "N", "Al", "N", "Al", "N", "Al", "N", "Al", "N", "Al", "N", "Al", "N", "Al", "N", "Al", "N", "Al", "N", "Al", "N", "Al", "N", "In", "N", "Ga", "N", "Al", "N", "In", "N", "Al", "N", "Ga", "N", "Ga", "N", "Al", "N", "Ga", "N", "Ga", "N", "Al", "N", "Ga", "N", "Ga", "N", "Al", "N", "Al", "N", "Al", "N", "In", "N", "In", "N", "Al", "N", "Al", "N", "Ga", "N", "Ga", "N", "Ga", "N"], "positions_A": [[-0.0, 1.791, 1.226], [-0.0, 1.791, 3.123], [1.551, 0.895, 3.711], [1.551, 0.895, 0.638], [-0.0, 1.791, 6.196], [-0.0, 1.791, 8.093], [1.551, 0.895, 8.681], [1.551, 0.895, 5.608], [-0.0, 1.791, 11.166], [-0.0, 1.791, 13.063], [1.551, 0.895, 13.651], [1.551, 0.895, 10.578], [-1.551, 4.477, 1.226], [-1.551, 4.477, 3.123], [-0.0, 3.582, 3.711], [-0.0, 3.582, 0.638], [-1.551, 4.477, 6.196], [-1.551, 4.477, 8.093], [-0.0, 3.582, 8.681], [-0.0, 3.582, 5.608], [-1.551, 4.477, 11.166], [-1.551, 4.477, 13.063], [-0.0, 3.582, 13.651], [-0.0, 3.582, 10.578], [3.102, 1.791, 1.226], [3.102, 1.791, 3.123], [4.653, 0.895, 3.711], [4.653, 0.895, 0.638], [3.102, 1.791, 6.196], [3.102, 1.791, 8.093], [4.653, 0.895, 8.681], [4.653, 0.895, 5.608], [3.102, 1.791, 11.166], [3.102, 1.791, 13.063], [4.653, 0.895, 13.651], [4.653, 0.895, 10.578], [1.551, 4.477, 1.226], [1.551, 4.477, 3.123], [3.102, 3.582, 3.711], [3.102, 3.582, 0.638], [1.551, 4.477, 6.196], [1.551, 4.477, 8.093], [3.102, 3.582, 8.681], [3.102, 3.582, 5.608], [1.551, 4.477, 11.166], [1.551, 4.477, 13.063], [3.102, 3.582, 13.651], [3.102, 3.582, 10.578], [-0.004, 1.797, 16.161], [-0.081, 1.892, 18.056], [1.558, 0.957, 18.928], [1.543, 1.025, 15.479], [-0.026, 1.79, 21.542], [-0.018, 1.752, 23.473], [1.548, 0.909, 24.083], [1.558, 0.893, 21.012], [-1.566, 4.469, 16.254], [-1.52, 4.368, 18.34], [0.012, 3.561, 18.879], [0.091, 3.505, 15.495], [-1.542, 4.439, 21.528], [-1.583, 4.489, 23.489], [0.023, 3.584, 24.078], [0.046, 3.577, 20.795], [3.1, 1.804, 16.126], [3.191, 1.857, 18.011], [4.653, 0.917, 18.806], [4.655, 0.92, 15.518], [3.136, 1.786, 21.565], [3.118, 1.787, 23.504], [4.654, 0.883, 24.104], [4.653, 0.858, 20.789], [1.552, 4.473, 16.214], [1.517, 4.457, 18.192], [3.087, 3.56, 18.891], [3.0, 3.51, 15.431], [1.549, 4.477, 21.471], [1.583, 4.511, 23.371], [3.078, 3.583, 24.062], [3.066, 3.576, 20.852], [-0.004, 1.797, 26.651], [-0.081, 1.892, 28.546], [1.558, 0.957, 29.419], [1.543, 1.025, 25.97], [-1.566, 4.469, 26.744], [-1.52, 4.368, 28.83], [0.012, 3.561, 29.37], [0.091, 3.505, 25.986], [3.1, 1.804, 26.616], [3.191, 1.857, 28.502], [4.653, 0.917, 29.297], [4.655, 0.92, 26.008], [1.552, 4.473, 26.704], [1.517, 4.457, 28.683], [3.087, 3.56, 29.382], [3.0, 3.51, 25.921]]}, "superlattice_after_relaxing": {"cell_A": [[6.204, 0.0, 0.0], [-3.102, 5.373, 0.0], [0.0, 0.0, 30.647]], "symbols": ["Al", "N", "Al", "N", "Al", "N", "Al", "N", "Al", "N", "Al", "N", "Al", "N", "Al", "N", "Al", "N", "Al", "N", "Al", "N", "Al", "N", "Al", "N", "Al", "N", "Al", "N", "Al", "N", "Al", "N", "Al", "N", "Al", "N", "Al", "N", "Al", "N", "Al", "N", "Al", "N", "Al", "N", "Al", "N", "In", "N", "Ga", "N", "Al", "N", "In", "N", "Al", "N", "Ga", "N", "Ga", "N", "Al", "N", "Ga", "N", "Ga", "N", "Al", "N", "Ga", "N", "Ga", "N", "Al", "N", "Al", "N", "Al", "N", "In", "N", "In", "N", "Al", "N", "Al", "N", "Ga", "N", "Ga", "N", "Ga", "N"], "positions_A": [[-0.013, 1.793, 1.275], [-0.012, 1.791, 3.151], [1.552, 0.886, 3.715], [1.556, 0.893, 0.822], [0.004, 1.788, 6.211], [0.002, 1.792, 8.092], [1.551, 0.895, 8.689], [1.551, 0.891, 5.605], [-0.004, 1.79, 11.16], [-0.007, 1.789, 13.036], [1.547, 0.919, 13.652], [1.55, 0.897, 10.569], [-1.539, 4.443, 1.245], [-1.546, 4.456, 3.133], [0.003, 3.578, 3.741], [0.015, 3.556, 0.589], [-1.551, 4.476, 6.211], [-1.551, 4.478, 8.092], [-0.002, 3.582, 8.692], [0.003, 3.581, 5.619], [-1.552, 4.484, 11.177], [-1.553, 4.488, 13.069], [0.013, 3.58, 13.622], [-0.004, 3.585, 10.574], [3.123, 1.786, 1.288], [3.118, 1.788, 3.16], [4.656, 0.886, 3.75], [4.655, 0.897, 0.611], [3.1, 1.788, 6.208], [3.1, 1.792, 8.09], [4.652, 0.897, 8.682], [4.655, 0.889, 5.626], [3.103, 1.79, 11.162], [3.105, 1.789, 13.041], [4.653, 0.899, 13.654], [4.651, 0.9, 10.558], [1.549, 4.47, 1.22], [1.55, 4.475, 3.116], [3.103, 3.58, 3.735], [3.097, 3.558, 0.655], [1.552, 4.473, 6.221], [1.551, 4.475, 8.099], [3.104, 3.582, 8.692], [3.1, 3.582, 5.615], [1.55, 4.486, 11.157], [1.549, 4.493, 13.032], [3.084, 3.582, 13.624], [3.103, 3.585, 10.574], [-0.005, 1.81, 16.177], [-0.084, 1.902, 18.075], [1.553, 0.961, 18.926], [1.546, 1.031, 15.534], [-0.027, 1.791, 21.532], [-0.019, 1.753, 23.468], [1.548, 0.911, 24.059], [1.557, 0.895, 21.016], [-1.551, 4.467, 16.266], [-1.519, 4.373, 18.357], [0.011, 3.567, 18.886], [0.088, 3.502, 15.476], [-1.544, 4.442, 21.519], [-1.584, 4.489, 23.485], [0.022, 3.585, 24.055], [0.045, 3.58, 20.805], [3.104, 1.807, 16.16], [3.192, 1.86, 18.041], [4.654, 0.919, 18.807], [4.654, 0.93, 15.559], [3.135, 1.787, 21.553], [3.117, 1.788, 23.497], [4.652, 0.885, 24.083], [4.653, 0.859, 20.795], [1.545, 4.47, 16.212], [1.512, 4.459, 18.202], [3.085, 3.567, 18.893], [3.008, 3.507, 15.481], [1.549, 4.479, 21.467], [1.582, 4.512, 23.368], [3.076, 3.583, 24.042], [3.064, 3.58, 20.859], [-0.006, 1.797, 26.614], [-0.084, 1.892, 28.511], [1.556, 0.96, 29.366], [1.542, 1.026, 25.95], [-1.568, 4.468, 26.703], [-1.52, 4.373, 28.794], [0.009, 3.56, 29.32], [0.091, 3.505, 25.967], [3.099, 1.803, 26.582], [3.194, 1.856, 28.47], [4.654, 0.921, 29.261], [4.653, 0.92, 25.989], [1.55, 4.473, 26.675], [1.517, 4.46, 28.66], [3.09, 3.56, 29.337], [2.996, 3.509, 25.904]]}, "run_times": ["r²SCAN+rVV10 relaxation of a strained layer in VASP, 2 runs (4 to 32 atoms): 98 to 1,486 s each on 16 vCPUs (AMD EPYC, Intel Xeon).", "r²SCAN and HSE06 levels of a strained layer in VASP, 2 runs (4 to 32 atoms): 66 to 1,632 s each on 16 vCPUs (AMD EPYC, Intel Xeon).", "r²SCAN levels of a strained layer, without and with spin–orbit coupling, in VASP, 2 runs (4 to 32 atoms): 37 to 864 s each on 16 vCPUs (AMD EPYC, Intel Xeon).", "r²SCAN relaxation of the superlattice in VASP, 2 runs (96 atoms): 1,532 to 3,014 s each on 60 vCPUs (AMD EPYC, Intel Xeon)."]}